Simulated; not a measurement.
{"formula": "La4Bi2PN2", "space_group": "C2/m", "property": "plasma frequency and Fermi velocity", "method": {"name": "r²SCAN+rVV10", "program": "The DFT code and BoltzTraP2 26.3.1", "known_error": "In our tests on 28 metals, its plasma frequencies missed the measured ones by 13% in the median and were mostly too high, most of all in the magnets Fe and FeSn, at 1.7 and 2.6 times the measured."}, "notes": ["BoltzTraP2 interpolated the bands from 637 irreducible k-points. The sums over the Fermi surface are at 300 K, without spin–orbit coupling. The plasma frequency is Drude's, unscreened. All electrons are taken to have one mean free path λ, which isn't calculated. Correlations that make electrons heavier are left out."], "values": {"plasma_frequency_eV": 2.2, "rms_fermi_velocity_1e5_m_per_s": 4.52, "resistivity_times_mean_free_path_1e-16_ohm_m2": 53.7, "lowest_plasma_frequency_eV": 0.66, "highest_plasma_frequency_eV": 3.5, "resistivity_times_mean_free_path_along_best_axis_1e-16_ohm_m2": 26.0, "resistivity_times_mean_free_path_along_worst_axis_1e-16_ohm_m2": 263}, "structure": {"cell": {"a": 15.838, "b": 4.214, "c": 8.941, "beta": 116.03}, "sites": [["La", "4i", 0.2175, 0, 0.1335], ["La", "4i", 0.4758, 0, 0.2039], ["Bi", "4i", 0.1026, 0, 0.549], ["P", "2a", 0, 0, 0], ["N", "4i", 0.3238, 0, 0.0163]], "relaxed_in": "r²SCAN+rVV10", "starting_structure": "a calculated one from the Alexandria database"}, "ground_state": {"method": "r²SCAN+rVV10", "program": "dft", "energy_above_hull_meV_per_atom": 105, "magnetic_order": "none"}, "notes_on_the_results": {"notes": ["The plasma frequency is 3.50 eV along b, 1.36 at 6° from c and 0.66 at 6° from the normal to the bc plane, with a root mean square of 2.20. On their own k-mesh, these sums have 0.27 states per eV and atom at the Fermi level.", "The resistivity times λ is 26.0 × 10⁻¹⁶ Ω m² along b, 73.7 at 5° from c and 263 at 5° from the normal to the bc plane, with a harmonic mean of 53.7."]}, "run_times": {"this_property": ["r²SCAN+rVV10 single point with band energies, 5 runs (9 atoms, 200 k-points): from 14 s (bands at 88 k-points) to 24 s (bands at 637 k-points) on 16 vCPUs (AMD EPYC), summing to 98 s.", "BoltzTraP2, band interpolation and Boltzmann transport, 3 runs (9 atoms, 3 bands): from 3 s (88 irreducible k-points) to 4 s (637 irreducible k-points) on 4 vCPUs (AMD EPYC), summing to 10 s.", "Together these used 27 vCPU-minutes."]}}